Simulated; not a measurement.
{"series": "Fe adatoms on faces of Ta", "what_changes": "the face", "about": "These values are gathered from the members' own records, and the series may have further members that aren't given here. A pair of members is compared in the methods that have both. The methods disagree on it if two put it in opposite orders, each by more than any stated margin, and it's otherwise too close to tell if one is within that margin. Signs are counted likewise. A percentage is null where the mean size is within the margin. Agreement between methods doesn't show that they're right.", "quantities": [{"quantity": "barrier for hopping, in the easiest direction, in eV", "methods_and_checks": ["Plane-wave PAW in the DFT code. Sites and paths were searched on a learned potential that was corrected to each member's first method, and were converged in every semilocal one, while any hybrid's values are single points. A barrier for hopping is the highest saddle on the lowest route that was found from the adatom's lowest site to a copy of it, less that site's energy. On flat faces, mostly of metals, r²SCAN+rVV10's barriers have a median error of 26% against 87 measurements, which misses our mark of 20%."], "members": [{"member": "Ta(100)", "note": "Its own record lists a doubt.", "r²SCAN+rVV10": 1.269, "PBEsol": 1.255, "RPBE": 1.229}, {"member": "Ta(110)", "note": "Its own record lists a doubt.", "r²SCAN+rVV10": 0.419, "PBEsol": 0.551, "RPBE": 0.463}], "agreement": {"margin": 0.02, "all methods": {"on_each_member's_sign": {"agree": 2, "disagree": 0}, "on_each_pair's_order": {"agree": 1, "disagree": 0}}, "PBEsol against r²SCAN+rVV10": {"on_each_member's_sign": {"agree": 2, "disagree": 0}, "on_each_pair's_order": {"agree": 1, "disagree": 0}, "mean_difference": 0.059, "mean_absolute_difference_as_percent_of_the_mean_size": 8.6, "mean_absolute_difference_in_changes_between_members_as_percent_of_their_mean_size": 17.2}, "RPBE against r²SCAN+rVV10": {"on_each_member's_sign": {"agree": 2, "disagree": 0}, "on_each_pair's_order": {"agree": 1, "disagree": 0}, "mean_difference": 0.002, "mean_absolute_difference_as_percent_of_the_mean_size": 5.0, "mean_absolute_difference_in_changes_between_members_as_percent_of_their_mean_size": 9.9}}}, {"quantity": "adsorption energy, in eV", "methods_and_checks": ["Plane-wave PAW in the DFT code. Sites and paths were searched on a learned potential that was corrected to each member's first method, and were converged in every semilocal one, while any hybrid's values are single points. An adsorption energy is from the clean slab and the free atom, and is negative where the atom binds. Against 26 measured adsorption energies of metal atoms, nearly all on metals, r²SCAN+rVV10's median error is 26% (0.53 eV; always guessing the measured median gives 15%), and it binds too strongly in 21. That misses our mark of 10%."], "members": [{"member": "Ta(100)", "note": "Its own record lists a doubt.", "r²SCAN+rVV10": -4.73, "PBEsol": -5.843, "RPBE": -4.465}, {"member": "Ta(110)", "note": "Its own record lists a doubt.", "r²SCAN+rVV10": -4.385, "PBEsol": -5.123, "RPBE": -4.001}], "agreement": {"margin": 0.02, "all methods": {"on_each_member's_sign": {"agree": 2, "disagree": 0}, "on_each_pair's_order": {"agree": 1, "disagree": 0}}, "PBEsol against r²SCAN+rVV10": {"on_each_member's_sign": {"agree": 2, "disagree": 0}, "on_each_pair's_order": {"agree": 1, "disagree": 0}, "mean_difference": -0.925, "mean_absolute_difference_as_percent_of_the_mean_size": 20.3, "mean_absolute_difference_in_changes_between_members_as_percent_of_their_mean_size": 108.7}, "RPBE against r²SCAN+rVV10": {"on_each_member's_sign": {"agree": 2, "disagree": 0}, "on_each_pair's_order": {"agree": 1, "disagree": 0}, "mean_difference": 0.325, "mean_absolute_difference_as_percent_of_the_mean_size": 7.1, "mean_absolute_difference_in_changes_between_members_as_percent_of_their_mean_size": 34.5}}}]}